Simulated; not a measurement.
{"formula": "Sr4InO5", "space_group": "I4", "property": "optical response and colour of a metal", "method": {"name": "r²SCAN", "program": "dft", "known_error": "In our tests on 21 metals, its reflectance near 633 nm missed the measured one by 4 percentage points in the median, but by 19 to 28 in copper, TiN and AuAl₂, and in an earlier test by 38 in VN."}, "notes": ["The spectrum is that of independent particles, without local fields or spin–orbit coupling. The free electrons' damping isn't calculated, but taken as 0.1 eV. The transitions between bands are smeared by 0.1 eV, and their lifetimes, which would smooth peaks and dips, are left out.", "A reflectance is a flat surface's at normal incidence, and the colour is that of its mirror reflection in daylight. They and ε are means over polarisations. The film is free-standing and has that mean ε, and the sunlight is AM1.5G. The sphere is far smaller than the wavelength, and a value for a range is a mean over photon energy. The dip is the lowest clear local minimum from 390 to 750 nm, and its place is only rough.", "The lowest plasmon is taken as the first energy at which ε₁ rises through zero with an ε₂ under 2, or under 5 if that zero is sharp. The strongest peak of energy loss can lie far higher."], "caution": "Some of these results are doubtful; see the notes after them.", "values": {"unscreened_plasma_energy_of_free_electrons_eV": 1.8, "least_unscreened_plasma_energy_over_polarisations_eV": 0.62, "polarisation_of_plasmon_and_onset": "along c", "lowest_plasmon_eV": 1.5, "interband_onset_eV": 3.01, "width_of_clear_window_above_plasmon_eV": 1.51, "reflectance_percent": {"450 nm": 16, "550 nm": 13, "633 nm": 10, "650 nm": 10}, "permittivity_at_633_nm": {"ε1": 3.9, "ε2": 0.04}, "dip_in_reflectance": {"wavelength_nm": 730, "reflectance_percent": 9}, "interband_ε2": {"0.5 eV": 0.0, "0.75 eV": 0.0, "1 eV": 0.0, "1.25 eV": 0.0, "1.5 eV": 0.0, "2 eV": 0.0, "3 eV": 1.4, "5 eV": 1.3}, "colour_CIELAB": {"L*": 42, "a*": -1, "b*": -8, "C*": 8}, "sunlight_absorbed_by_an_opaque_piece_percent": 79, "daylight_through_a_10_nm_film_percent": 95, "width_of_hyperbolic_range_eV": 1.13, "absorption_of_a_small_sphere_in_water_um2_per_um3": {"400 to 700 nm": 1.7, "700 to 1350 nm": 9.6}, "mean_interband_ε2_from_800_to_2500_nm": 0.0}, "structure": {"cell": {"a": 8.055, "c": 5.18}, "sites": [["Sr", "8c", 0.1022, 0.2977, 0], ["In", "2a", 0, 0, 0.4924], ["O", "2a", 0, 0, 0.0799], ["O", "8c", 0.0992, 0.3008, 0.4989]], "relaxed_in": "r²SCAN", "starting_structure": "a calculated one from the Alexandria database"}, "ground_state": {"method": "r²SCAN", "program": "dft", "energy_above_hull_meV_per_atom": 125, "magnetic_order": "none"}, "notes_on_the_results": {"notes": ["The free electrons' plasma energy is 1.80 eV (0.6 across c and 3.0 along c). The plasmon is given for light polarised along c, where the crystal conducts best. With the transitions between bands, the lowest plasmon lies at 1.50 eV, where that polarisation's ε₁ rises through zero and ε₂, with the free electrons' part, is 0.26. By axis, the lowest plasmons are: 0.27 eV across c and 1.50 eV along c.", "Up to 8 eV, the mean ε₂ of the transitions between bands has local peaks of 4.1 at 3.8 eV and 4.9 at 6.4 eV. For light polarised along c, the ε₂ of the transitions between bands first reaches 1 at 3.01 eV. It stays under 1 from the plasmon up to 3.01 eV, which is a clear window of 1.51 eV.", "At 633 nm, by axis, ε is 5.0 + 0.01i across c and 1.8 + 0.12i along c. Depending on the polarisation, it reflects 15% across c and 2% along c, a contrast of 13 points.", "Between 0.5 and 5 eV, a small sphere of it in water absorbs with its most prominent peak at 1.10 eV, where its cross-section for each volume is 59 μm² per μm³ and ε is −3.5 + 0.67i for the polarisation that absorbs most. The sphere's plasmon needs ε₁ near −3.5 and a small ε₂.", "From 0.32 eV to 1.45 eV the crystal is hyperbolic: ε₁ is negative for one polarisation and positive for another, and in both larger in size than ε₂. The loss matters least at 0.88 eV, where ε is 4.1 + 0.06i across c and −7.6 + 1.3i along c. Its lower end is set by the positive ε₁, and just beyond it ε is 0.89 + 1.2i across c. Its upper end is set by the negative ε₁, and just beyond it ε is −0.25 + 0.29i along c.", "Its free electrons move almost only along one direction. Such a metal often opens a gap by a Peierls distortion, which needs a larger cell or less symmetry than the relaxation allows."]}, "run_times": {"this_property": ["r²SCAN single point with independent-particle optics (10 atoms, 360 k-points, 71 empty bands): 18 min on 4 vCPUs (AMD EPYC)."]}}